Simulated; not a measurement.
{"series": "The resistivity of foreign atoms between the sites of CuAl", "what_changes": "the foreign element", "about": "These values are gathered from the members' own records, and the series may have further members that aren't given here. A pair of members is compared in the methods that have both. The methods disagree on it if two put it in opposite orders, each by more than any stated margin, and it's otherwise too close to tell if one is within that margin. Signs are counted likewise. A percentage is null where the mean size is within the margin. Agreement between methods doesn't show that they're right.", "quantities": [{"quantity": "the added resistivity in the dilute limit, in µΩ·cm per at.%, as a mean over directions", "methods_and_checks": ["The cold residual resistivity of a lone relaxed defect, by plane-wave PAW DFT, with no spin–orbit coupling. This method passed its lab check on elemental metals. The main method differed from the measured residual resistivities of 67 solutes and vacancies, in 12 elemental metals, by 30% on average, where our limit for passing is 35%. The 6 vacancies were off by a factor of 1.6 on average (5 too high), and the 12 solutes in cobalt by a factor of 1.6 on average (11 too low). The worst was a magnetic solute, too low by a factor of 4.9 in r²SCAN, but within a quarter in three other functionals. The main method differed from 6 less certain values, among them Ru's only two, by a factor of 2.3 on average. We found no measurement for Rh, Ir or a compound."], "members": [{"member": "H", "r²SCAN": 2.17, "PBEsol": 2.15, "RPBE": 2.22, "LAK": 2.22}, {"member": "N", "r²SCAN": 17.3, "PBEsol": 16.9, "RPBE": 16.4, "LAK": 17.3}, {"member": "F as an extra atom that has pushed Cu off its site", "note": "A host atom has moved 3.11 Å from its site, so the method is less reliable for it.", "r²SCAN": 14.8, "PBEsol": 13.6, "RPBE": 13.1, "LAK": 14.7}, {"member": "Cl as an extra atom that has pushed Cu off its site", "note": "A host atom has moved 3.00 Å from its site, so the method is less reliable for it.", "r²SCAN": 26.4, "PBEsol": 25.4, "RPBE": 24.8, "LAK": 26.3}], "agreement": {"margin": 0.1, "all methods": {"on_each_member's_sign": {"agree": 4, "disagree": 0}, "on_each_pair's_order": {"agree": 6, "disagree": 0}}, "PBEsol against r²SCAN": {"on_each_member's_sign": {"agree": 4, "disagree": 0}, "on_each_pair's_order": {"agree": 6, "disagree": 0}, "mean_difference": -0.655, "mean_absolute_difference_as_percent_of_the_mean_size": 4.3, "mean_absolute_difference_in_changes_between_members_as_percent_of_their_mean_size": 5.5}, "RPBE against r²SCAN": {"on_each_member's_sign": {"agree": 4, "disagree": 0}, "on_each_pair's_order": {"agree": 6, "disagree": 0}, "mean_difference": -1.04, "mean_absolute_difference_as_percent_of_the_mean_size": 7.0, "mean_absolute_difference_in_changes_between_members_as_percent_of_their_mean_size": 7.9}, "LAK against r²SCAN": {"on_each_member's_sign": {"agree": 4, "disagree": 0}, "on_each_pair's_order": {"agree": 6, "disagree": 0}, "mean_difference": -0.0375, "mean_absolute_difference_as_percent_of_the_mean_size": 0.4, "mean_absolute_difference_in_changes_between_members_as_percent_of_their_mean_size": 0.7}}}]}